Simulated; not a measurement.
{"formula": "C18H6Br2N2O2", "space_group": "P2_1/c", "property": "relaxed structure and formation energy", "method": {"name": "r²SCAN+rVV10", "program": "dft", "known_error": "On molecular and organic crystals with hydrogen in our tests, none with a Hubbard U, it put 14 formation energies 0.1 eV per atom below their measured enthalpies, and made volumes 5% too small, on average. Its competing phases and elements may have used any of our builds. Put on one zero, their energies agreed within 0.13 meV per atom in nine of ten, but about one magnetic run in fifty ended in another state."}, "notes": ["The hull is built from a list of measured and predicted phases of these elements, in the same method. Most of those were relaxed by a learned potential and then loosely by DFT, which in a few left the potential's cell as it was.", "The formation energy leaves out zero-point energy, which matters with so much hydrogen.", "The cohesive energy is relative to free atoms, and not to free molecules.", "An organic compound can lie far above the hull and still keep, since its bonds change only over high barriers.", "The groups are judged by their atoms' distances, and leave out bonds to metals.", "A label such as C1 counts that element's sites, in the structure's order.", "The formation energy is relative to graphite, H₂ molecules, O₂ molecules, N₂ molecules and solid Br₂.", "Our list of phases has no other structure of this formula, so none was compared."], "caution": "Some of these results are doubtful; see the notes after them.", "structure": {"cell": {"a": 6.859, "b": 7.586, "c": 14.596, "beta": 114.59}, "sites": [["C", "4e", 0.0027, 0.0455, 0.4146], ["C", "4e", 0.0564, 0.1157, 0.3318], ["C", "4e", 0.1722, 0.0879, 0.5078], ["C", "4e", 0.2687, 0.2014, 0.3844], ["C", "4e", 0.3344, 0.6732, 0.4862], ["C", "4e", 0.3386, 0.1821, 0.4892], ["C", "4e", 0.3918, 0.2152, 0.8428], ["C", "4e", 0.4084, 0.654, 0.59], ["C", "4e", 0.4624, 0.7445, 0.9453], ["H", "4e", 0.1786, 0.6228, 0.4365], ["H", "4e", 0.3349, 0.1959, 0.7623], ["H", "4e", 0.4051, 0.7316, 0.8642], ["O", "4e", 0.0492, 0.6002, 0.2583], ["N", "4e", 0.1724, 0.0432, 0.5963], ["Br", "4e", 0.2328, 0.5395, 0.6434]], "relaxed_in": "r²SCAN+rVV10", "before_relaxation": {"source": "a measured one from the Crystallography Open Database", "space_group": "P2_1/c", "cell": {"a": 6.838, "b": 7.76, "c": 14.713, "beta": 114.74}, "sites": [["C", "4e", 0.0026, 0.042, 0.4155], ["C", "4e", 0.0579, 0.1115, 0.3326], ["C", "4e", 0.1725, 0.0871, 0.5073], ["C", "4e", 0.2683, 0.1975, 0.3845], ["C", "4e", 0.3364, 0.6736, 0.4867], ["C", "4e", 0.3394, 0.181, 0.4889], ["C", "4e", 0.3935, 0.2214, 0.8434], ["C", "4e", 0.409, 0.6569, 0.5899], ["C", "4e", 0.4642, 0.7458, 0.9458], ["H", "4e", 0.1989, 0.6298, 0.4437], ["H", "4e", 0.3464, 0.2105, 0.7731], ["H", "4e", 0.4173, 0.7359, 0.8755], ["O", "4e", 0.0489, 0.5947, 0.2568], ["N", "4e", 0.1726, 0.0447, 0.5965], ["Br", "4e", 0.2328, 0.5438, 0.6424]]}}, "values": {"formation_energy_eV_per_atom": 0.011, "energy_above_hull_meV_per_atom": 332, "cohesive_energy_eV_per_atom": 5.69, "band_gap_eV": 1.24, "gap_is_direct": false, "least_direct_gap_eV": 1.28, "density_g_per_cm3": 2.13, "volume_Å3_per_atom": 11.51, "magnetic_order": "none", "covalent_groups_of_non_metals_per_formula_unit": {"C18H6Br2N2O2": 1}, "dimensions_of_bonding": 0, "is_polar": false, "nearest_neighbours_Å": {"C–H": 1.08, "C–O": 1.21, "C–N": 1.33, "C–C": 1.38, "C–Br": 1.9}, "neighbours": {"C1 and C3": "1 N at 1.33 to 1.34 Å and 2 C at 1.41 to 1.50 Å", "C2": "1 O at 1.21 Å and 2 C at 1.48 and 1.50 Å", "C4 and C6": "3 C at 1.38 to 1.48 Å", "C5, C7 and C9": "1 H at 1.08 Å and 2 C at 1.38 to 1.40 Å (C–C–C 116 to 120°)", "C8": "2 C at 1.39 Å (123° apart) and 1 Br at 1.90 Å", "H1, H2 and H3": "1 C at 1.08 Å", "O": "1 C at 1.21 Å", "N": "2 C at 1.33 and 1.34 Å (112° apart)", "Br": "1 C at 1.90 Å"}, "lowest_mixture_of_other_formulas": [{"formula": "C", "share_of_atoms": 0.567}, {"formula": "NH4Br", "space_group": "P-43m", "share_of_atoms": 0.25, "formation_energy_eV_per_atom": -0.6, "structure_is_from": "the Materials Project"}, {"formula": "CO2", "space_group": "Pa-3", "share_of_atoms": 0.1, "formation_energy_eV_per_atom": -1.384, "structure_is_from": "the Materials Project"}, {"formula": "NH4Br3", "space_group": "Pnma", "share_of_atoms": 0.067, "formation_energy_eV_per_atom": -0.467, "structure_is_by_analogy": true}, {"formula": "N2", "space_group": "P4_2/mnm", "share_of_atoms": 0.017, "formation_energy_eV_per_atom": -0.047, "structure_is_from": "the Materials Project"}], "energy_above_that_mixture_meV_per_atom": 332}, "measured": ["Measured at 93 K: a = 6.838 Å, b = 7.760 Å, c = 14.713 Å and β = 114.74° (Nishida et al., Journal of Materials Chemistry, 2012; COD 7207503). The relaxed volume is 2.6% smaller. In the measured cell, the relaxed fractional coordinates put every atom but H within 0.05 Å of its measured place, and every H within 0.19 Å. A measured place of H is often rough, above all where it was found with X-rays, which hardly see H and put it too near the atom that it is bonded to."], "notes_on_the_results": {"notes": ["DFT reaches this structure both by itself and after a learned potential has taken the relaxation's first steps. No distortion of lower symmetry was looked for, except any that an order of spins or orbitals brings, so the crystal may be unstable against one.", "The strongest bonds, judged by their lengths, form separate C₁₈H₆O₂N₂Br₂ groups, and the shortest contact between those is H–O at 2.38 Å. Between atoms other than H it is O–Br at 3.04 Å.", "No moments survive from a start with parallel spins.", "The band gap is indirect, from the zone-boundary point k = (0.5, 0.5, −0.5) to the zone-boundary point k = (0.5, 0, 0). The least direct gap lies at the zone-boundary point k = (0.5, 0.5, −0.5). Here k is in the reciprocal axes of the conventional cell.", "In our tests on crystals of molecules, so narrow a gap in r²SCAN+rVV10 was typically 25 to 40% narrower than HSE06's, which may itself be too narrow."]}, "run_times": {"relaxation_and_ground_state": ["The learned potential PET-MAD, first guess at the structure, which DFT may not use (60 atoms): 40 s on 4 vCPUs (AMD EPYC).", "r²SCAN+rVV10 single point, 2 runs (60 atoms, 18 k-points, spin-polarised): 11 to 16 s each on 16 vCPUs (AMD EPYC).", "r²SCAN+rVV10 relaxation, 5 runs (60 atoms): from 10 s (18 k-points, 2 steps) to 32 s (12 k-points, 8 steps) on 16 vCPUs, summing to 1.8 min.", "r²SCAN+rVV10 single point with band energies, 4 runs (60 atoms, 18 k-points): from 7 s (bands at 7 k-points) to 25 s (bands at 44 k-points) on 16 vCPUs (AMD EPYC), summing to 73 s.", "Together these used 58 vCPU-minutes."]}}